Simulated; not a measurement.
{"formula": "LaAg(SO4)2", "space_group": "P-3m1", "property": "spin–orbit splittings at the band edges", "method": {"name": "r²SCAN with spin–orbit coupling", "program": "dft", "known_error": "In our tests on 11 semiconductors with no atom heavier than tellurium, r²SCAN's split-off energies were typically 5% under the measured ones (in Carrier and Wei, arXiv:cond-mat/0403409), while its gaps are usually too narrow, and its spin splittings have had only one test against measurement (Sakano et al., arXiv:1205.3005)."}, "notes": ["The bands, and so the gap, were made self-consistent with spin–orbit coupling, with no atom moved.", "The crystal has an inversion, which with time reversal keeps every level twofold, so no band's spins are split.", "The remaining notes are on the crystal's structure and ground state.", "r²SCAN puts Cu's and Ag's filled d levels too high, so such a compound's gap is typically 0.8 to 1.5 eV too narrow, and can close."], "caution": "The crystal's structure or ground state is in some doubt; see the notes after the results.", "structure": {"cell": {"a": 5.2, "c": 7.7}, "sites": [["Ag", "1a", 0, 0, 0], ["La", "1b", 0, 0, 0.5], ["S", "2d", "1/3", "2/3", 0.3055], ["O", "2d", "1/3", "2/3", 0.4998], ["O", "6i", 0.1777, 0.8223, 0.2456]], "relaxed_in": "r²SCAN", "starting_structure": "a calculated one from the Alexandria database"}, "values": {"r²SCAN_gap_without_the_coupling_eV": 3.95, "r²SCAN_gap_with_the_coupling_eV": 3.82, "valence_top_at": "A", "conduction_bottom_at": "A", "valence_spin_splitting_meV": 0, "valence_spin_splitting_coefficient_α_eV_Å": 0, "conduction_spin_splitting_meV": 0, "conduction_spin_splitting_coefficient_α_eV_Å": 0}, "ground_state": {"method": "r²SCAN", "program": "dft", "energy_above_hull_meV_per_atom": 45, "magnetic_order": "none"}, "notes_on_the_results": {"notes": ["Without the coupling, neither edge is a threefold level that lies clear of the other bands, so no split-off energy is given.", "The remaining notes are on the crystal's structure and ground state.", "The crystal lies 45 meV per atom above another structure of this formula, one built by analogy with a form of NaLaS₂O₈, in space group P-1."]}, "run_times": {"this_property": ["r²SCAN+SOC single point with band energies (12 atoms, 75 k-points, with a search for the band edges over many further k-points): 13 s on 16 vCPUs (Intel Xeon)."]}}